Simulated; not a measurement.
{"formula": "MoSCl3", "space_group": "C2/c", "property": "Bader charges", "method": {"name": "r²SCAN+U+rVV10 (U = 2.7 eV on Mo), with Bader's analysis of the density", "program": "our DFT code", "known_error": "In our tests on over 100 crystals, our DFT code's and VASP's mean charges of an element differed by 0.01 e in the median, and by about 0.3 e at most, in perchlorates, where our DFT code's match a calculation with all the electrons."}, "notes": ["A Bader charge is not an oxidation state: in a salt it's usually smaller, and in an alloy it also counts how the atoms share the space.", "Our own script averages the atoms' charges, and gives any maximum of the density on a bond between two like atoms of a non-metal or metalloid to those atoms.", "The remaining notes are on the crystal's structure and ground state.", "r²SCAN+U+rVV10 can choose the wrong magnetic order, or give one to a crystal that really has none."], "caution": "The crystal's structure or ground state is in some doubt; see the notes after the results.", "values": {"mean_charges_e": {"Mo": 1.75, "S": -0.14, "Cl": -0.54}, "mean_basin_volumes_Å3": {"Mo": 12.5, "S": 22.8, "Cl": 28.2}}, "structure": {"cell": {"a": 16.476, "b": 6.356, "c": 12.328, "beta": 132.03}, "sites": [["Mo", "8f", 0.0362, 0.101, 0.393], ["S", "8f", 0.0775, 0.3745, 0.2926], ["Cl", "8f", 0.0589, 0.2226, 0.0242], ["Cl", "8f", 0.1275, 0.098, 0.8308], ["Cl", "8f", 0.1976, 0.2201, 0.6213]], "relaxed_in": "r²SCAN+U+rVV10 (U = 2.7 eV on Mo)", "starting_structure": "a measured one from the Crystallography Open Database"}, "ground_state": {"method": "r²SCAN+U+rVV10", "program": "our DFT code", "energy_above_hull_meV_per_atom": 147, "magnetic_order": "antiferromagnetic"}, "notes_on_the_results": {"notes": ["The remaining notes are on the crystal's structure and ground state.", "A U works against bonds between atoms of Mo or W, and favours moments in their place. In this crystal, atoms of Mo or W have moments, and their polyhedra share edges or faces. Not all such neighbours really bond. But if these do, their moments, their couplings and the gap may be false, and a form with shorter bonds may be more stable.", "The gap in r²SCAN+U+rVV10 may be too narrow, but a U on Mo or W can also open a gap in a crystal that is really a metal."]}, "run_times": {"this_property": ["Our DFT code, r²SCAN+U+rVV10 single point with Bader charges (40 atoms, 48 k-points, spin-polarised): 2.4 min on 16 vCPUs (AMD EPYC)."]}}